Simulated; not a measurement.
{"formula": "Nb2NiAs", "space_group": "P2_1/m", "property": "relaxed structure and formation energy", "method": {"name": "r²SCAN", "program": "dft", "known_error": "On compounds other than oxides and halides in our tests, it missed measured formation enthalpies by 0.06 eV per atom and volumes by 1.6% on average. Its competing phases and elements may have used any of our builds. Put on one zero, their energies agreed within 0.13 meV per atom in nine of ten, but about one magnetic run in fifty ended in another state."}, "notes": ["A learned potential took the relaxation's first steps, and DFT finished it. No distortion of lower symmetry was looked for, except any that an order of spins or orbitals brings, so the crystal may be unstable against one.", "The hull is built from a list of measured and predicted phases of these elements, in the same method. Most of those were relaxed by a learned potential and then loosely by DFT, which in a few left the potential's cell as it was.", "In our tests the cohesive energies of 22 transition metals missed by 0.4 eV per atom on average, and a compound carries its elements' errors in proportion.", "The states at the Fermi level are averaged over about 0.1 eV.", "A label such as Nb1 counts that element's sites, in the structure's order.", "The formation energy is relative to bcc Nb, ferromagnetic fcc Ni and black As (not its usual form).", "Our list of phases has no other structure of this formula, so none was compared."], "structure": {"cell": {"a": 5.116, "b": 3.607, "c": 7.087, "beta": 109.91}, "sites": [["Nb", "2e", 0.1907, 0.25, 0.4288], ["Nb", "2e", 0.1946, 0.25, 0.9202], ["Ni", "2e", 0.6512, 0.25, 0.2863], ["As", "2e", 0.6457, 0.25, 0.784]], "relaxed_in": "r²SCAN", "before_relaxation": {"source": "a calculated one from the Alexandria database", "space_group": "P2_1/m", "cell": {"a": 5.153, "b": 3.643, "c": 7.115, "beta": 109.79}, "sites": [["Nb", "2e", 0.1893, 0.25, 0.4277], ["Nb", "2e", 0.194, 0.25, 0.9206], ["Ni", "2e", 0.6516, 0.25, 0.2868], ["As", "2e", 0.6458, 0.25, 0.784]]}}, "values": {"formation_energy_eV_per_atom": -0.541, "energy_above_hull_meV_per_atom": 5, "cohesive_energy_eV_per_atom": 5.64, "band_gap_eV": 0.0, "states_at_fermi_level_per_eV_per_atom": 0.58, "unenhanced_sommerfeld_coefficient_mJ_per_K2_per_mol_of_atoms": 1.36, "density_g_per_cm3": 8.63, "volume_Å3_per_atom": 15.37, "magnetic_order": "none", "dimensions_of_bonding": 3, "is_polar": false, "nearest_neighbours_Å": {"Ni–As": 2.3, "Nb–Ni": 2.6}, "neighbours": {"Nb1": "4 Ni (1 at 2.60, 2 at 2.62 and 1 at 2.86 Å), 3 As (2 at 2.66 and 1 at 2.79 Å) and 7 Nb (2 at 3.07, 2 at 3.15 and 3 at 3.48 Å)", "Nb2": "3 Ni (2 at 2.61 and 1 at 2.84 Å), 4 As (1 at 2.64, 2 at 2.67 and 1 at 2.79 Å) and 7 Nb at 3.15 to 3.48 Å", "Ni": "2 As at 2.30 Å (103° apart) and 7 Nb at 2.60 to 2.86 Å", "As": "2 Ni at 2.30 Å (103° apart) and 7 Nb at 2.64 to 2.79 Å"}, "shortest_distances_of_other_pairs_Å": {"Ni–Ni": 3.61}, "lowest_mixture_of_other_formulas": [{"formula": "Nb2As", "space_group": "Pnnm", "share_of_atoms": 0.5, "formation_energy_eV_per_atom": -0.64, "structure_is_by_analogy": true}, {"formula": "NbNi3", "space_group": "Pmmn", "share_of_atoms": 0.333, "formation_energy_eV_per_atom": -0.281, "structure_is_from": "the Materials Project"}, {"formula": "NbAs", "space_group": "I4_1md", "share_of_atoms": 0.167, "formation_energy_eV_per_atom": -0.792, "structure_is_from": "the Materials Project"}], "energy_above_that_mixture_meV_per_atom": 5}, "notes_on_the_results": {"notes": ["Through its 3 As, Nb1 shares edges with 3 Nb, and corners with 12 Nb (Nb–As–Nb 73 to 146°). Through its 4 As, Nb2 shares edges with 5 Nb, and corners with 14 Nb (Nb–As–Nb 73 to 146°). That count leaves out Ni.", "The relaxed crystal is itself among the listed phases, one from Alexandria.", "No lower state came from starting with parallel or opposed spins."]}, "run_times": {"relaxation_and_ground_state": ["The learned potential PET-OMat, first guess at the structure, which DFT may not use (8 atoms): 10 s on 4 vCPUs (AMD EPYC).", "r²SCAN single point, 10 runs: from 6 s (8 atoms, 270 k-points, light settings) to 2.1 min (16 atoms, 144 k-points, spin-polarised, light settings) on 4 vCPUs, summing to 4.9 min.", "r²SCAN single point, 2 runs: 8 s (8 atoms, 700 k-points) and 11 s (16 atoms, 140 k-points, spin-polarised, light settings) on 16 vCPUs (AMD EPYC).", "r²SCAN single point (16 atoms, 135 k-points, spin-polarised, light settings): 3 s on one H100 GPU.", "r²SCAN relaxation (8 atoms, 324 k-points, 6 steps): 32 s on 4 vCPUs (Intel Xeon 6975P-C).", "r²SCAN single point with band energies (8 atoms, 336 k-points, bands at 481 k-points): 25 s on 4 vCPUs (AMD EPYC 9R45).", "Together these used 29 vCPU-minutes and 3 s of an H100."]}}